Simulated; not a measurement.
{"step": "SiH2Br2* → SiHBr2* + H*", "face": "ScSi(010)", "about": "Part of a network of reactions for the thermal atomic layer deposition of ScSi on itself. The slab was cut from the crystal at rev-vdW-DF2's lattice (a = 3.975, b = 9.870, c = 3.658 Å), and is 7.6 Å thick, with its lowest 50% of atoms held and Sc and Si outermost. In rev-vdW-DF2 it had the lowest surface energy of 26 endings of 9 low-index faces that aren't polar, each in its smallest cell, at chemical potentials midway between those of the film's equilibria with its two neighbouring solids. In rev-vdW-DF2's tests of this slab with Cl, CO and an adatom, a finer k-mesh than the energies' moved an energy of adsorption by up to 0.01 eV (0.6%), a wider cell (where the site was the same) by 0.007 eV (0.3%), and more held layers by 0.02 eV (1.1%), where the percentages are of those energies' mean size. Its low work function can bring the program's warning of density in the vacuum, but 7.5 Å more vacuum moved the energies of HN(CH₃)₂, CH₃ and Br by at most 0.001 eV (0.1% of their binding).", "method": "Plane-wave PAW DFT in our DFT code. rev-vdW-DF2 made the structures and vibrations, from starts that learned potentials proposed, and r²SCAN+rVV10, optB88-vdW and RPBE are single points on those structures. optB88-vdW is close kin to rev-vdW-DF2, so their agreement shows little, and RPBE has no dispersion, so it binds large fragments too weakly. A star marks what is adsorbed. Each fragment is alone in its cell on a clean face, where a film that grows is crowded and rough. Energies are electronic, with no zero-point energy unless they say so. The slab is Sc32Si32, with its lowest 32 atoms held, in a cell of 1.16 nm² by 25 Å, with a dipole correction. Its k-mesh is 2×2 shifted for structures and 3×3 for energies, which are extrapolated from a Gaussian smearing of 0.2 eV. Each energy had a search for lower electronic states. rev-vdW-DF2's also tested for a magnet, and the other methods have spin only where it found one. Wavenumbers are with the slab held still, so by the reduced mass the stretch of a bond to one of its atoms is too low, by up to about half where that atom is much the lighter. Reactants and products are each at their lowest found, and apart, from runs that aren't among those timed here. For a metal complex that any cycle doses, a whole silane, H2, O2, O3 and N2O, that is only among the forms in which it lands from the gas. Free molecules and solids were relaxed in rev-vdW-DF2 too, in cells and meshes of their own, and each method has one cutoff for them and the slab. Atoms count as bonded within 1.22 times the sum of their covalent radii plus 0.1 Å, and hollows of different stacking aren't told apart.", "search": "The learned potential PET-MAD began 18 scans and 40 guesses with the bonds half made, and refined the lowest, which it also tried at 24 other places. Another learned potential climbed from 32 copies of the lowest tops. DFT tried 1 of the lowest paths, and a lower one may exist. Moves between sites and conformers are taken to be faster than the step. One calculator jumped between all these structures, which is the likely cause of any warning on its trajectory's energy.", "known_errors": ["Against 15 barriers of small molecules on Ru, Rh, Ir and NiAl, derived from measurements (three are those of functionals that match molecular beams, one of them RPBE), the mean absolute error was 0.41 eV (46% of the mean size) in rev-vdW-DF2, 0.50 (55%) in r²SCAN+rVV10, 0.35 (39%) in optB88-vdW and 0.16 (18%) in RPBE. On average rev-vdW-DF2 put the 7 from the gas 0.56 eV (77%) too low, the 5 splittings on the surface 0.29 eV (31%) too low and the 3 recombinations 0.28 eV (22%) too high. In rev-vdW-DF2, 29 differences between them of over 0.2 eV (0.87 on average) were 58% off, and 86% had the right sign. So rev-vdW-DF2 missed our pass mark (0.2 eV and 25%, with differences under 50% off and 85% right in sign). RPBE met it. Trends between faces are barely tested. No measured case had a halogen, a precursor or a large ligand, or was on Mo or a silicide.", "A random 162 steps were searched again on PET-MAD alone, about three times as hard and from another seed. In rev-vdW-DF2 its top was over 0.1 eV lower (about 14% of a typical barrier) in 24, and that much higher in 11. Only 10 of the lower ones were converged saddles that lead to the products, and those were at most 0.5 eV lower.", "As a test of the program alone, VASP made r²SCAN+rVV10 single points on the same structures for 1099 steps of smaller fragments without spin. Its barriers differed from our DFT code's by a mean 0.004 eV (0.6% of their mean size), and by at most 0.03."], "outcome": "The top is a saddle that was converged on DFT's forces, with a negative curvature along its mode. DFT relaxations from its two sides gave the structures before and after it. Those could stop at 0.05 eV/Å, so either may be a shelf and no true minimum.", "top_above_the_reactants_eV": {"rev-vdW-DF2": 0.58, "r²SCAN+rVV10": 0.67, "optB88-vdW": 0.6, "RPBE": 0.65, "range": "0.09 eV, 14% of their mean size (0.09 eV without RPBE)"}, "top_above_the_free_molecule_eV": {"rev-vdW-DF2": -2.58, "r²SCAN+rVV10": -2.55, "optB88-vdW": -2.7, "RPBE": -1.53, "range": "1.17 eV, 50% of their mean size (0.15 eV without RPBE)", "signs": "agree"}, "rates": {"about": "By transition-state theory, at kT/h over the highest in free energy of the top and the two sides, with no tunnelling, diffusion or count of equivalent paths. Where two fragments meet, a constant is per site, and is to be multiplied by both coverages. The adsorbate's atoms vibrate harmonically on a rigid slab, with imaginary modes and those under 50 cm⁻¹ raised to that, which understates the entropy of what is loosely bound.", "°C": [200, 300, 400], "forward": {"rev-vdW-DF2_zero_point_change_to_the_top_eV": -0.09, "rev-vdW-DF2_prefactor_over_the_top_at_300_°C_per_s": "6.4e+12", "log10_rate_constant_per_s": {"rev-vdW-DF2": [6.8, 7.9, 8.7], "r²SCAN+rVV10": [6.3, 7.5, 8.4], "optB88-vdW": [6.3, 7.5, 8.4], "RPBE": [6.9, 7.9, 8.7], "range": [0.6, 0.4, 0.3], "range_without_RPBE": [0.5, 0.4, 0.3]}}, "backward": {"rev-vdW-DF2_zero_point_change_to_the_top_eV": -0.05, "rev-vdW-DF2_prefactor_over_the_top_at_300_°C_per_s": "8.8e+12", "log10_rate_constant_per_s": {"rev-vdW-DF2": [13.0, 13.1, 13.1], "r²SCAN+rVV10": [13.0, 13.1, 13.1], "optB88-vdW": [13.0, 13.1, 13.1], "RPBE": [11.4, 11.8, 12.0], "range": [1.6, 1.3, 1.1], "range_without_RPBE": [0.0, 0.0, 0.0]}}, "from_the_gas": {"about": "Of an ideal gas that is trapped at every collision, and then either leaves or takes this step, on 15 sites a nm².", "collisions_per_site_and_s_at_10_Pa": [5900.0, 5300.0, 4900.0], "log10_chance_per_collision": {"rev-vdW-DF2": [0.0, 0.0, 0.0], "r²SCAN+rVV10": [0.0, 0.0, 0.0], "optB88-vdW": [0.0, 0.0, 0.0], "RPBE": [0.0, 0.0, 0.0], "range": [0.0, 0.0, 0.0], "range_without_RPBE": [0.0, 0.0, 0.0]}}}, "in_rev-vdW-DF2": {"apart": {"SiH2Br2*": "Br to 2 Sc (×2); Si to 2 Sc; H to 1 Sc", "SiHBr2*": "Si to 2 Sc and 1 Si; H to 1 Sc; Br to 2 Sc", "H*": "H to 2 Sc"}, "along_the_path": {"before": {"eV_against_the_top_on_the_structures_mesh": -0.55, "parting_Si2–H4_Å": 1.58, "bonded": "Br to 2 Sc (×2); Si to 2 Sc; H to 1 Sc"}, "top": {"eV_against_the_top_on_the_structures_mesh": 0.0, "parting_Si2–H4_Å": 2.31, "bonded": "Br to 2 Sc (×2); Si to 2 Sc; H to 1 Sc"}, "after": {"eV_against_the_top_on_the_structures_mesh": -0.22, "parting_Si2–H4_Å": 3.4, "bonded": "Br to 2 Sc (×2); Si to 2 Sc; H to 2 Sc"}}, "at_the_top": {"bonds_to_the_slab_Å": {"Br1–Sc(s)": [2.84, 2.91], "Si2–Sc(s)": [2.71, 2.86], "H4–Sc(s)": [2.01], "Br5–Sc(s)": [2.66, 3.09]}, "own_bonds_Å": {"Br1–Si2": 2.64, "Si2–H3": 1.51}, "bader_charge_e": -1.86, "bader_charges_e": {"Br1": -0.66, "Si2": 0.64, "H3": -0.64, "H4": -0.54, "Br5": -0.67}, "work_function_eV": {"clean": 2.93, "with_it": 4.04}, "d_band_centre_of_the_bonded_atoms_when_clean_eV": 1.38, "largest_move_of_a_slab_atom_Å": 0.26, "wavenumbers_cm-1": "644i 39 50 58 93 107 120 135 193 212 489 590 674 1085 2046", "structure_Å": "Br1 0.00 0.00 2.39; Si2 -0.12 2.63 2.20; H3 0.44 2.66 3.60; H4 2.09 2.60 1.53; Br5 0.04 5.52 2.43; Sc(s) -1.05 -1.35 0.13; Sc(s) 1.39 1.29 0.18; Sc(s) -1.45 3.94 0.24; Sc(s) 0.88 6.56 0.13"}}, "notes": ["Past the top further bonds part, to give SiHBr* + Br* + H*, so the path doesn't end at the equation's products, and any backward rate follows only from detailed balance.", "In rev-vdW-DF2, optB88-vdW the top lies below the reactants or the products, so the barrier is only the rise to the higher of those."], "doubts": ["Some of these results are doubtful; see the notes after them."], "notes_on_the_results": {"doubts": ["On PET-MAD the molecule broke as it landed in 68 of 112 tries, so it probably also has a faster way to split than this one."]}, "run_times": ["a search for a fragment's poses with the learned potential PET-MAD (69 atoms): 831 s on 16 vCPUs (Intel Xeon).", "a search for a step's saddles with the learned potential PET-MAD (69 atoms): 647 s on 16 vCPUs (Intel Xeon).", "rev-vdW-DF2 search for a saddle and its ends in our DFT code, with the learned potential PET-MAD choosing the steps (69 atoms): 358 s on 16 vCPUs (AMD EPYC).", "rev-vdW-DF2 relaxation of a slab in our DFT code (64 atoms): 66 s on 16 vCPUs (Intel Xeon).", "rev-vdW-DF2 single point on a slab in our DFT code, with a search for lower electronic states, 3 runs (64 to 69 atoms): 26 to 248 s each on 16 vCPUs (AMD EPYC, Intel Xeon).", "r²SCAN+rVV10 single point on a slab in our DFT code, with a search for lower electronic states, 2 runs (64 to 69 atoms): 99 to 172 s each on 16 vCPUs (AMD EPYC, Intel Xeon).", "optB88-vdW single point on a slab in our DFT code, with a search for lower electronic states, 2 runs (64 to 69 atoms): 34 to 39 s each on 16 vCPUs (AMD EPYC).", "RPBE single point on a slab in our DFT code, with a search for lower electronic states, 2 runs (64 to 69 atoms): 24 to 48 s each on 16 vCPUs (AMD EPYC, Intel Xeon).", "searches for saddles and their ends with a learned potential, and not DFT (69 atoms): 14 s on one shared H100.", "rev-vdW-DF2 force constants of an adsorbate by finite differences in our DFT code (69 atoms): 373 s on 16 vCPUs (AMD EPYC)."]}